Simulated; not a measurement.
{"formula": "Pd4GaSi", "space_group": "Pnma", "property": "orbital make-up of the electronic states", "method": {"name": "r²SCAN, with Löwdin's projections of the states", "program": "our DFT code", "known_error": "In our tests on 61 crystals, our DFT code and VASP agreed within 0.05 eV on a centre and 1 point on a share nine times in ten, but another choice of orbitals often changes a share by 10 to 60% of itself, and typically moves a centre by 0.1 eV, or by 0.3 for an early metal's d and 0.7 for a metal's p."}, "notes": ["Our DFT code projects the states on free atoms' orbitals, made orthogonal by Löwdin's method, and our own script averages over energy, so counts and shares are approximate.", "A shell's centre is the mean energy of the middle 80% of its filled states, over all its element's atoms, and its marks are the means around their 10% and 90% points. Its count includes its share of the bonds, so a formally empty shell has one too.", "Energies are from the Fermi level, and states are counted down to −12 eV, or −17 for Ga 4s, Ga 4p and Si 3p. A shell may have gaps between its marks, so its centre is a mean and needn't be a level. Weight in a distant band can pull a mark far out, and the centre too.", "Densities of states are of both spins, and are converged to about 5%, except beside narrow peaks and in dips. Those at the Fermi level are averaged over about 0.1 eV, so beside a steep edge they take in its tail.", "The rest of the states lies in shells that aren't named, such as most elements' outer s, or in no orbital, as between the atoms. Most metals' empty p shells aren't projected on, so their neighbours' counts and shares take in part of that weight."], "structure": {"cell": {"a": 6.581, "b": 3.523, "c": 15.084}, "sites": [["Pd", "4c", 0.0074, 0.25, 0.0687], ["Pd", "4c", 0.0593, 0.25, 0.7872], ["Pd", "4c", 0.117, 0.25, 0.3486], ["Pd", "4c", 0.1382, 0.25, 0.5499], ["Ga", "4c", 0.2494, 0.25, 0.1917], ["Si", "4c", 0.2507, 0.25, 0.941]], "relaxed_in": "r²SCAN", "starting_structure": "a calculated one from the Alexandria database"}, "values": {"filled_shells": {"Pd 4d": {"electrons_per_atom": 9.3, "centre_eV": -3.26, "lower_mark_eV": -5.4, "upper_mark_eV": -1.5}, "Ga 4s": {"electrons_per_atom": 1.2, "centre_eV": -6.88, "lower_mark_eV": -8.4, "upper_mark_eV": -1.7}, "Ga 4p": {"electrons_per_atom": 2.1, "centre_eV": -3.46, "lower_mark_eV": -6.3, "upper_mark_eV": -0.6}, "Si 3p": {"electrons_per_atom": 2.7, "centre_eV": -4.56, "lower_mark_eV": -6.4, "upper_mark_eV": -0.8}}, "states_at_the_fermi_level_per_eV_per_atom": 0.31, "mean_states_per_eV_per_atom_in_ranges_from_the_fermi_level": {"−1.5 to 0 eV": 0.52, "−0.3 to 0 eV": 0.35, "0 to 0.3 eV": 0.28, "0 to 1.5 eV": 0.19}, "shares_at_the_fermi_level_percent": {"Pd 4d": 41, "Si 3p": 20, "Ga 4p": 18, "Ga 4s": 4, "the rest": 16}, "states_at_the_fermi_level_per_eV_per_atom_of_its_element": {"Pd 4d": 0.19, "Ga 4s": 0.081, "Ga 4p": 0.34, "Si 3p": 0.37}}, "ground_state": {"method": "r²SCAN", "program": "our DFT code", "energy_above_hull_meV_per_atom": 0, "magnetic_order": "none"}, "notes_on_the_results": {"notes": ["Within 1.5 eV of the Fermi level the density of states, per eV and atom and averaged over about 0.1 eV, is highest (1.12) at the lower end of that range. Within 1.5 eV of the Fermi level it is lowest (0.13) at +1.05 eV."]}, "run_times": {"this_property": ["Our DFT code, r²SCAN single point with density of states (24 atoms, 180 k-points, 950-point k-mesh for the density of states): 2.6 min on 16 vCPUs (Intel Xeon)."]}}